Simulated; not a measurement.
{"formula": "K4TcO5", "space_group": "I4", "property": "orbital make-up of the electronic states", "method": {"name": "r²SCAN, with Löwdin's projections of the states", "program": "our DFT code", "known_error": "In our tests on 61 crystals, our DFT code and VASP agreed within 0.05 eV on a centre and 1 point on a share nine times in ten, but another choice of orbitals often changes a share by 10 to 60% of itself, and typically moves a centre by 0.1 eV, or by 0.3 for an early metal's d and 0.7 for a metal's p."}, "notes": ["Our DFT code projects the states on free atoms' orbitals, made orthogonal by Löwdin's method, and our own script averages over energy, so counts and shares are approximate.", "A shell's centre is the mean energy of the middle 80% of its filled states, over all its element's atoms, and its marks are the means around their 10% and 90% points. Its count includes its share of the bonds, so a formally empty shell has one too.", "What a shell has below the lowest energy that is counted, as in the 2s bands of N, O and F, is left out, so its count can be short.", "Energies are from the valence-band top, and states are counted down to −12 eV, or −17 for K 3p. A shell may have gaps between its marks, so its centre is a mean and needn't be a level. Weight in a distant band can pull a mark far out, and the centre too.", "The shares of the highest filled and the lowest empty state are means over any states that are degenerate with them. Those within 0.3 eV can differ, since a flatter band nearby can outweigh that state.", "The rest of the states lies in shells that aren't named, such as most elements' outer s, or in no orbital, as between the atoms. Most metals' empty p shells aren't projected on, so their neighbours' counts and shares take in part of that weight.", "The remaining notes are on the crystal's structure and ground state.", "r²SCAN can choose the wrong magnetic order, or give one to a crystal that really has none."], "caution": "The crystal's structure or ground state is in some doubt; see the notes after the results.", "values": {"filled_shells": {"K 3p": {"electrons_per_atom": 5.9, "centre_eV": -14.27, "lower_mark_eV": -14.6, "upper_mark_eV": -14.1}, "Tc 4d": {"electrons_per_atom": 4.4, "centre_eV": -5.8, "lower_mark_eV": -6.7, "upper_mark_eV": -1.6}, "O 2p": {"electrons_per_atom": 5.0, "centre_eV": -3.74, "lower_mark_eV": -6.3, "upper_mark_eV": -2.0}}, "shares_within_0.3_eV_of_the_valence_band_top_percent": {"Tc 4d": 50, "O 2p": 44, "the rest": 6}, "shares_within_0.3_eV_of_the_conduction_band_bottom_percent": {"Tc 4d": 50, "O 2p": 42, "the rest": 8}, "shares_of_the_highest_filled_state_percent": {"Tc 4d": 50, "O 2p": 46, "the rest": 4}, "shares_of_the_lowest_empty_state_percent": {"Tc 4d": 50, "O 2p": 39, "the rest": 12}, "other_spins_edge_below_the_valence_band_top_eV": 1.45, "other_spins_edge_above_the_conduction_band_bottom_eV": 0.32, "top_and_bottom_have_opposite_spins": false}, "structure": {"cell": {"a": 7.933, "c": 5.564}, "sites": [["K", "8c", 0.0975, 0.301, 0], ["Tc", "2a", 0, 0, 0.4458], ["O", "2a", 0, 0, 0.1309], ["O", "8c", 0.0729, 0.2193, 0.5327]], "relaxed_in": "r²SCAN", "starting_structure": "a calculated one from the Alexandria database"}, "ground_state": {"method": "r²SCAN", "program": "our DFT code", "energy_above_hull_meV_per_atom": 0, "magnetic_order": "ferromagnetic"}, "notes_on_the_results": {"notes": ["The highest energy at which K 3p holds most of the states is −14.00 eV, and the next band begins 6.95 eV above that.", "The remaining notes are on the crystal's structure and ground state.", "Without a U, the gap in r²SCAN of a compound with moments on an open d shell can be several times too narrow."]}, "run_times": {"this_property": ["Our DFT code, r²SCAN single point with density of states (10 atoms, 7×7×7 k-mesh, 12×12×12 k-mesh for the density of states, spin-polarised): 77 s on 16 vCPUs (Intel Xeon)."]}}